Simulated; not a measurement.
{"formula": "CaAgAs", "space_group": "P-62m", "property": "electron–phonon coupling and superconductivity", "method": {"name": "An attempt at harmonic phonons and their coupling to the electrons by linear response in r²SCAN, without spin–orbit coupling", "program": "dft", "known_error": "In our tests on 39 superconductors it gave 0.3 to 5.5 times the measured transition temperature, and typically 1.3 times, on 20 its λ was typically 1.5 times the value inferred from experiment, and a few metals that hardly superconduct, or don't, got transitions of up to 12 K."}, "caution": "The crystal's structure or ground state is in some doubt; see the notes after the results.", "structure": {"cell": {"a": 7.205, "c": 4.28}, "sites": [["Ca", "3f", 0.413, 0, 0], ["Ag", "3g", 0.7498, 0, 0.5], ["As", "1a", 0, 0, 0], ["As", "2d", "1/3", "2/3", 0.5]], "relaxed_in": "r²SCAN", "starting_structure": "a measured one from the Crystallography Open Database"}, "values": {"electron_phonon_coupling_lambda": null, "superconducting_temperature_K": null}, "ground_state": {"method": "r²SCAN", "program": "dft", "energy_above_hull_meV_per_atom": 0, "magnetic_order": "none"}, "notes_on_the_results": {"notes": ["No value is given. On its mesh of k-points, and without spin–orbit coupling, r²SCAN gives it a gap of about 0.3 eV, so the linear response wasn't started. The crystal may be a semiconductor, or a semimetal whose small pockets that mesh misses.", "The remaining notes are on the crystal's structure and ground state.", "The ground state's bands, in r²SCAN, touch or overlap only slightly, and that functional can close a real gap."]}, "run_times": {"this_property": ["r²SCAN single point, 3 runs (9 atoms): from 10 s (225 k-points) to 17 s (360 k-points) on 4 vCPUs (AMD EPYC), summing to 39 s.", "r²SCAN relaxation (9 atoms, 112 k-points, 2 steps): 14 s on 4 vCPUs (AMD EPYC).", "Together these used 3.5 vCPU-minutes."]}}